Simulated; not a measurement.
{"formula": "Cu2CrTe3", "space_group": "C2/m", "property": "band gap", "method": {"name": "HSE06, without phonons or spin–orbit coupling", "program": "dft", "known_error": "In our tests HSE06 left no gap in two magnets that are measured to have one of about 1 eV or more."}, "notes": ["The calculation keeps the crystal's symmetry, so it could miss a gap that needs orbitals or charges to order, or atoms to pair.", "The remaining notes are on the crystal's structure and ground state.", "r²SCAN can give a metal moments that are too large, or that the real one lacks, and can choose the wrong order."], "values": {"band_gap_eV": 0.0}, "structure": {"cell": {"a": 20.079, "b": 3.986, "c": 7.103, "beta": 97.15}, "sites": [["Cu", "4i", 0.0404, 0, 0.1552], ["Cu", "4i", 0.2867, 0, 0.575], ["Cr", "4i", 0.3439, 0, 0.9534], ["Te", "4i", 0.0895, 0, 0.8402], ["Te", "4i", 0.248, 0, 0.2134], ["Te", "4i", 0.4145, 0, 0.6445]], "relaxed_in": "r²SCAN", "starting_structure": "a calculated one from the Alexandria database"}, "ground_state": {"method": "r²SCAN", "program": "dft", "energy_above_hull_meV_per_atom": 38, "band_gap_eV": 0.0, "band_gap_with_spin_orbit_eV": 0.0, "magnetic_order": "antiferromagnetic"}, "run_times": {"this_property": ["HSE06 single point with band energies, 2 runs (24 atoms, 20 k-points, bands at 5 k-points, spin-polarised): 2.1 to 2.4 min each on 32 vCPUs (AMD EPYC).", "PBEsol+U single point, 6 runs (24 atoms, 5 k-points, spin-polarised): 12 to 20 s each on 4 vCPUs (AMD EPYC), summing to 95 s.", "PBEsol+U search for the lowest filling of the orbitals (24 atoms, 5 k-points, spin-polarised, light settings): 11 s on 4 vCPUs (AMD EPYC).", "Together these used 2.5 vCPU-hours."]}}